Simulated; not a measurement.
{"formula": "Ba2MnTeO6", "space_group": "Fm-3m", "property": "electric field gradients and quadrupole couplings", "method": {"name": "r²SCAN+U (U = 1.7 eV on Mn)", "program": "dft", "known_error": "These runs use the DFT code's usual PAW data, as the ground state did."}, "notes": ["The gradients are for atoms at rest. Vzz is the tensor's principal value of largest size. A coupling is the size of eQVzz/h, for the isotope's tabulated quadrupole moment Q (Stone, IAEA, INDC(NDS)-0833, 2021).", "Spin–orbit coupling is left out, which can move the gradients at and beside Te. In our tests it moved some heavy elements' by next to nothing, and Bi's in Bi₂Se₃ by over half.", "The gradients are those of the magnetic state, whose order, uneven filling of the orbitals or slight distortion can give a site a gradient or an asymmetry that the structure's symmetry forbids. Where it makes a site's atoms differ, the largest is given. An NQR line leaves out the hyperfine field of that order, which would split it.", "The remaining notes are on the crystal's structure and ground state.", "In our tests on oxides of divalent Mn or Ni, the gap in r²SCAN with a U was mostly too narrow, by up to 1.8 eV.", "r²SCAN+U can choose the wrong magnetic order, or give one to a crystal that really has none."], "structure": {"cell": {"a": 8.232}, "sites": [["Ba", "8c", 0.25, 0.25, 0.25], ["Mn", "4a", 0, 0, 0], ["Te", "4b", 0.5, 0.5, 0.5], ["O", "24e", 0.264, 0, 0]], "relaxed_in": "r²SCAN+U (U = 1.7 eV on Mn)", "starting_structure": "a measured one from the Crystallography Open Database"}, "values": {"sites": {"Ba": {"Vzz_1e21_V_per_m2": -0.025, "asymmetry": 0.0, "isotope": "137Ba", "quadrupole_coupling_size_MHz": 0.14, "highest_NQR_line_MHz": 0.07}, "Mn": {"Vzz_1e21_V_per_m2": -0.01, "asymmetry": 0.0, "isotope": "55Mn", "quadrupole_coupling_size_MHz": 0.078, "highest_NQR_line_MHz": 0.023}, "Te": {"Vzz_1e21_V_per_m2": 0.102, "asymmetry": 0.0}, "O": {"Vzz_1e21_V_per_m2": 11.8, "asymmetry": 0.0, "Vzz_axis": "along ⟨100⟩ (along its bonds to Mn and Te)", "isotope": "17O", "quadrupole_coupling_size_MHz": 7.29, "highest_NQR_line_MHz": 2.19}}}, "ground_state": {"method": "r²SCAN+U", "program": "dft", "energy_above_hull_meV_per_atom": 0, "magnetic_order": "antiferromagnetic"}, "notes_on_the_results": {"notes": ["Among the atoms of O, Vzz lies along 3 different directions.", "By Löwdin's projections in the DFT code, O's p orbital along the axis of Vzz holds 1.51 electrons, and the two across it 1.79 each on average. These counts move charge from anions to cations, so they compare only between sites with like neighbours, and to about 0.03 electron. In our tests such counts followed large changes of a gradient, but not always those of about 10%."]}, "run_times": {"this_property": ["r²SCAN+U single point with electric field gradients (20 atoms, 150 k-points, spin-polarised): 41 s on 4 vCPUs (Intel Xeon).", "r²SCAN+U single point (20 atoms, 150 k-points, spin-polarised): 25 s on 16 vCPUs (AMD EPYC).", "Together these used 9.4 vCPU-minutes."]}}